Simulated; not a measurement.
{"formula": "CsBa2ReO6", "space_group": "R-3", "property": "effective masses", "method": {"name": "r²SCAN without spin–orbit coupling or phonons, as the bare bands' conductivity masses, averaged over each edge's carriers at 300 K", "program": "The DFT code and BoltzTraP2 26.3.1", "known_error": "In our tests against HSE06 with spin–orbit coupling, r²SCAN's mean masses were 8% off for the electrons of 12 semiconductors and 13% off for the holes of nine, which were mostly too light."}, "notes": ["A carrier's mass is the harmonic mean over directions.", "The distance to the next band is the least at one k-point, among the states within 0.1 eV of the edge.", "Spin–orbit coupling on its heavy atoms can change the masses markedly.", "Coordinates of k are in the reciprocal axes of the conventional cell.", "The remaining notes are on the crystal's structure and ground state.", "The gap in r²SCAN is typically 20 to 30% too narrow, by our tests."], "values": {"electron_mass_mₑ": 1.4, "electron_masses_by_direction_mₑ": {"in the ab plane": 1.5, "along c": 1.1}, "electron_density_of_states_mass_mₑ": 2.8, "effective_density_of_conduction_states_at_300_K_per_cm3": 1.2e+20, "conduction_bottom_at": "zone-boundary point k = (0, 0.5, 1)", "distance_to_the_next_conduction_band_eV": 0.24, "hole_mass_mₑ": 3.0, "hole_masses_by_direction_mₑ": {"in the ab plane": 2.6, "along c": 4.1}, "hole_density_of_states_mass_mₑ": 6.3, "effective_density_of_valence_states_at_300_K_per_cm3": 4e+20, "valence_top_at": "zone-boundary point k = (0.5, 0, 0.5)", "distance_to_the_next_valence_band_eV": 0.11}, "structure": {"cell": {"a": 6.6, "c": 14.67}, "sites": [["Cs", "3a", 0, 0, 0], ["Ba", "6c", 0, 0, 0.2665], ["Re", "3b", 0, 0, 0.5], ["O", "18f", -0.0006, 0.2311, 0.4249]], "relaxed_in": "r²SCAN", "starting_structure": "a calculated one from the Alexandria database"}, "ground_state": {"method": "r²SCAN", "program": "dft", "energy_above_hull_meV_per_atom": 65, "magnetic_order": "none"}, "run_times": {"this_property": ["r²SCAN single point with band energies (10 atoms, 4×4×4 k-mesh, bands at 60 k-points): 13 s on 4 vCPUs (Intel Xeon).", "r²SCAN single point with band energies, 4 runs (10 atoms, 4×4×4 k-mesh): from 5 s (bands at 218 k-points) to 17 s (bands at 320 k-points) on 16 vCPUs, summing to 47 s.", "BoltzTraP2, band interpolation and Boltzmann transport (10 atoms, 6 bands, 533 irreducible k-points): 9 s on 4 vCPUs (AMD EPYC).", "Together these used 14 vCPU-minutes."]}}